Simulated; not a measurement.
{"formula": "Ba3ScAl2O8", "space_group": "C2/m", "property": "effective masses", "method": {"name": "r²SCAN without spin–orbit coupling or phonons, as the bare bands' conductivity masses, averaged over each edge's carriers at 300 K", "program": "The DFT code and BoltzTraP2 26.3.1", "known_error": "We have no test on magnets, whose masses depend strongly on the functional."}, "notes": ["A carrier's mass is the harmonic mean over directions.", "The distance to the next band is the least at one k-point, among the states within 0.1 eV of the edge.", "A density-of-states mass is that of one band with both spins which would hold as many carriers.", "The moments are held in their order, which a real crystal may have lost at 300 K. Another order, even of nearly the same energy, can halve or double a heavy mass.", "Coordinates of k are in the reciprocal axes of the conventional cell.", "The remaining notes are on the crystal's structure and ground state.", "Where the moments lie on non-metals, the gap in r²SCAN can be far narrower than a hybrid functional's.", "r²SCAN can choose the wrong magnetic order, or give one to a crystal that really has none."], "caution": "Some of these results are doubtful; see the notes after them.", "values": {"electron_mass_mₑ": 2.8, "electron_masses_by_direction_mₑ": {"at 8° from [101]": 1.3, "along b": 4.7, "at 25° from [10−1]": 9.7}, "electron_density_of_states_mass_mₑ": 2.4, "effective_density_of_conduction_states_at_300_K_per_cm3": 9.4e+19, "conduction_bottom_at": "zone-boundary point k = (1, 0, −0.5)", "distance_to_the_next_conduction_band_of_its_spin_eV": 4.2, "distance_to_the_conduction_bottom_of_the_other_spin_eV": 3.56, "hole_mass_mₑ": 2.7, "hole_masses_by_direction_mₑ": {"at 6° from the normal to the bc plane": 1.7, "along b": 2.9, "at 6° from c": 5.4}, "hole_density_of_states_mass_mₑ": 5.3, "effective_density_of_valence_states_at_300_K_per_cm3": 3.1e+20, "valence_top_at": "Γ", "distance_to_the_next_valence_band_of_its_spin_eV": 0.0, "distance_to_the_valence_top_of_the_other_spin_eV": 0.02}, "structure": {"cell": {"a": 9.98, "b": 5.725, "c": 7.374, "beta": 93.5}, "sites": [["Ba", "2a", 0, 0, 0], ["Ba", "4i", 0.3313, 0, 0.335], ["Sc", "2c", 0, 0, 0.5], ["Al", "4i", 0.3423, 0, 0.7621], ["O", "4i", 0.1688, 0, 0.701], ["O", "4i", 0.3797, 0, 0.9986], ["O", "8j", 0.0884, 0.2524, 0.3383]], "relaxed_in": "r²SCAN", "starting_structure": "a calculated one from the Alexandria database"}, "ground_state": {"method": "r²SCAN", "program": "dft", "energy_above_hull_meV_per_atom": 53, "magnetic_order": "ferromagnetic", "kind_of_order_is_decided_in_this_method": false}, "notes_on_the_results": {"notes": ["The gap of these bands, 1.00 eV, is well under HSE06's, 2.13, so their edges may be other states than the real ones, or have other shapes.", "The remaining notes are on the crystal's structure and ground state.", "The crystal's relaxation began in space group P-3m1 with 14 atoms in the primitive cell, and didn't keep that symmetry.", "The magnetic order is undecided, since the lowest states are too close to rank with confidence."]}, "run_times": {"this_property": ["r²SCAN single point with band energies, 5 runs (14 atoms, 180 k-points, spin-polarised): from 19 s (bands at 72 k-points) to 30 s (bands at 320 k-points) on 16 vCPUs (AMD EPYC), summing to 2.0 min.", "BoltzTraP2, band interpolation and Boltzmann transport (14 atoms, 13 bands, 588 irreducible k-points): 7 s on 4 vCPUs (AMD EPYC).", "Together these used 33 vCPU-minutes."]}}